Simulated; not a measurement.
{"formula": "LaCuGa", "space_group": "Pnma", "property": "orbital make-up of the electronic states", "method": {"name": "r²SCAN, with Löwdin's projections of the states", "program": "our DFT code", "known_error": "In our tests on 61 crystals, our DFT code and VASP agreed within 0.05 eV on a centre and 1 point on a share nine times in ten, but another choice of orbitals often changes a share by 10 to 60% of itself, and typically moves a centre by 0.1 eV, or by 0.3 for an early metal's d and 0.7 for a metal's p."}, "notes": ["Our DFT code projects the states on free atoms' orbitals, made orthogonal by Löwdin's method, and our own script averages over energy, so counts and shares are approximate.", "A shell's centre is the mean energy of the middle 80% of its filled states, over all its element's atoms, and its marks are the means around their 10% and 90% points. Its count includes its share of the bonds, so a formally empty shell has one too.", "Energies are from the Fermi level, and states are counted down to −12 eV, or −17 for La 5d, Ga 4s and Ga 4p. A shell may have gaps between its marks, so its centre is a mean and needn't be a level. Weight in a distant band can pull a mark far out, and the centre too.", "Densities of states are of both spins, and are converged to about 5%, except beside narrow peaks and in dips. Those at the Fermi level are averaged over about 0.1 eV, so beside a steep edge they take in its tail.", "The rest of the states lies in shells that aren't named, such as most elements' outer s, or in no orbital, as between the atoms. Most metals' empty p shells aren't projected on, so their neighbours' counts and shares take in part of that weight.", "The d shell of La is wide enough to take in part of the neighbours' states, so its weight in the filled states and at the Fermi level can be too high.", "The f shell of La is empty in the free atom, so its count is mixed in from other states, and its weight in the filled states and at the Fermi level depends much on the projection."], "structure": {"cell": {"a": 7.638, "b": 4.62, "c": 7.093}, "sites": [["La", "4c", 0.0239, 0.25, 0.1928], ["Cu", "4c", 0.3288, 0.25, 0.9198], ["Ga", "4c", 0.1826, 0.25, 0.5989]], "relaxed_in": "r²SCAN", "starting_structure": "a calculated one from the Alexandria database"}, "values": {"filled_shells": {"La 5d": {"electrons_per_atom": 2.3, "centre_eV": -2.17, "lower_mark_eV": -6.1, "upper_mark_eV": -0.3}, "La 4f": {"electrons_per_atom": 0.2, "centre_eV": -1.46, "lower_mark_eV": -4.0, "upper_mark_eV": -0.2}, "Cu 3d": {"electrons_per_atom": 9.6, "centre_eV": -3.13, "lower_mark_eV": -3.6, "upper_mark_eV": -2.6}, "Ga 4s": {"electrons_per_atom": 1.2, "centre_eV": -6.19, "lower_mark_eV": -7.3, "upper_mark_eV": -2.4}, "Ga 4p": {"electrons_per_atom": 2.3, "centre_eV": -1.92, "lower_mark_eV": -4.4, "upper_mark_eV": -0.3}}, "states_at_the_fermi_level_per_eV_per_atom": 0.58, "mean_states_per_eV_per_atom_in_ranges_from_the_fermi_level": {"−1.5 to 0 eV": 0.66, "−0.3 to 0 eV": 0.74, "0 to 0.3 eV": 0.61, "0 to 1.5 eV": 0.58}, "shares_at_the_fermi_level_percent": {"Ga 4p": 39, "La 5d": 39, "Cu 3d": 7, "La 4f": 6, "Ga 4s": 1, "the rest": 7}, "states_at_the_fermi_level_per_eV_per_atom_of_its_element": {"La 5d": 0.69, "La 4f": 0.1, "Cu 3d": 0.12, "Ga 4s": 0.025, "Ga 4p": 0.69}}, "ground_state": {"method": "r²SCAN", "program": "our DFT code", "energy_above_hull_meV_per_atom": 9, "magnetic_order": "none"}, "notes_on_the_results": {"notes": ["Within 1.5 eV of the Fermi level the density of states, per eV and atom and averaged over about 0.1 eV, is highest (1.03) at the upper end of that range. Within 1.5 eV of the Fermi level it is lowest (0.21) at +0.70 eV."]}, "run_times": {"this_property": ["Our DFT code, r²SCAN single point with density of states (12 atoms, 200 k-points, 1,260-point k-mesh for the density of states): 47 s on 16 vCPUs (AMD EPYC)."]}}